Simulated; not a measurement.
{"formula": "MgMn2Ge4O12", "space_group": "C2", "property": "electronic permittivity and Born charges", "method": {"name": "HSE06 perturbation theory, with the ions held, on the structure from r²SCAN+U (U = 1.7 eV on Mn), in its magnetic order", "program": "dft", "known_error": "In our tests of HSE06 on 15 magnetic insulators, beside four in which it gave no value or didn't finish, the electronic permittivity was typically 6% from the measured one, and no crystal's mean error was much over 10%, except in two compounds of Eu, whose values were 20 and 51% too high."}, "notes": ["The indices and the reflectance, at normal incidence, hold well below the gap and above the vibrations, and the polarisability is by Clausius and Mossotti's relation. A single permittivity is a mean over directions, and the single index and the reflectance follow from the mean electronic permittivity. The principal indices are listed lowest first, and the birefringence is their spread.", "Tensors have x along a and y in the plane of a and b, and a Born tensor is that of the atom at its site's listed position, with a row for each direction of the field. An element's sites are numbered in the structure's order.", "The structure's stability wasn't tested in HSE06.", "The remaining notes are on the crystal's structure and ground state.", "In our tests on oxides, the gap in r²SCAN with a U missed measured ones by 0.5 eV on average, and was about as often too wide as too narrow.", "r²SCAN+U can choose the wrong magnetic order, or give one to a crystal that really has none."], "caution": "Some of these results are doubtful; see the notes after them.", "structure": {"cell": {"a": 9.841, "b": 8.628, "c": 5.644, "beta": 108.42}, "sites": [["Mg", "2a", 0, -0.0014, 0], ["Mn", "2a", 0, 0.3647, 0], ["Mn", "2b", 0, 0.1934, 0.5], ["Ge", "4c", 0.1993, 0.6846, 0.9763], ["Ge", "4c", 0.2041, 0.8681, 0.4884], ["O", "4c", 0.1106, 0.3543, 0.4105], ["O", "4c", 0.112, 0.185, 0.9217], ["O", "4c", 0.121, 0.0473, 0.4079], ["O", "4c", 0.1259, 0.7736, 0.6866], ["O", "4c", 0.1332, 0.8041, 0.1703], ["O", "4c", 0.1492, 0.4954, 0.9884]], "relaxed_in": "r²SCAN+U (U = 1.7 eV on Mn)", "starting_structure": "a calculated one from the Materials Project"}, "values": {"electronic_permittivity": 3.54, "refractive_index": 1.88, "principal_refractive_indices": [1.802, 1.907, 1.932], "birefringence": 0.129, "reflectance_below_the_gap": 0.094, "electronic_polarisability_Å3_per_formula_unit": 24.9, "electronic_permittivity_tensor": [[3.72, 0, -0.08], [0, 3.64, 0], [-0.08, 0, 3.26]], "born_charges_e": [{"site": "Mg", "mean": 2.25, "tensor": [[2.07, 0, 0.02], [0, 2.38, 0], [0.21, 0, 2.31]]}, {"site": "Mn1", "mean": 3.45, "tensor": [[3.84, 0, -0.11], [0, 3.64, 0], [0.08, 0, 2.86]]}, {"site": "Mn2", "mean": 3.39, "tensor": [[3.85, 0, -0.71], [0, 3.58, 0], [-0.5, 0, 2.76]]}, {"site": "Ge1", "mean": 3.63, "tensor": [[3.56, 0.8, -0.23], [0.35, 3.91, -0.03], [-0.16, 0.07, 3.41]]}, {"site": "Ge2", "mean": 3.65, "tensor": [[3.72, -0.63, 0.24], [-0.6, 3.42, -0.32], [-0.22, -0.2, 3.81]]}, {"site": "O1", "mean": -1.94, "tensor": [[-2.46, -0.85, -0.15], [-0.86, -1.57, 0.23], [-0.03, 0.2, -1.8]]}, {"site": "O2", "mean": -2.04, "tensor": [[-2.4, 0.49, -0.19], [0.55, -1.92, -0.17], [-0.12, -0.13, -1.81]]}, {"site": "O3", "mean": -2.0, "tensor": [[-1.94, 1.09, 0.03], [1.08, -2.54, 0.03], [0.07, -0.1, -1.52]]}, {"site": "O4", "mean": -1.86, "tensor": [[-1.59, -0.21, 0.41], [-0.17, -1.59, 0.69], [0.39, 0.78, -2.39]]}, {"site": "O5", "mean": -1.98, "tensor": [[-1.63, 0.41, 0.22], [0.38, -1.81, -0.61], [0.22, -0.61, -2.5]]}, {"site": "O6", "mean": -2.01, "tensor": [[-2.15, -1.36, 0.07], [-1.14, -2.7, 0.14], [-0.05, -0.05, -1.17]]}]}, "ground_state": {"method": "r²SCAN+U", "program": "dft", "energy_above_hull_meV_per_atom": 65, "magnetic_order": "ferromagnetic", "kind_of_order_is_decided_in_this_method": false}, "notes_on_the_results": {"notes": ["Where the gap without exact exchange is narrow or closed, as it is here, HSE06's electronic permittivity can be far off.", "The remaining notes are on the crystal's structure and ground state.", "The magnetic order is undecided, since the lowest states are too close to rank with confidence.", "The gap depends on the order: in r²SCAN+U and on the same k-points, another state, with opposed spins and no net moment, has a gap that is 0.07 eV wider."]}, "run_times": {"this_property": ["HSE06 single point (19 atoms, 36 k-points, spin-polarised): 5.4 min on 16 vCPUs (Intel Xeon).", "HSE06 DFPT permittivity and Born charges with their ground state (19 atoms, 36 k-points, further k-points of its own for the field's response, spin-polarised): 8.3 min on 32 vCPUs (Intel Xeon).", "Together these used 5.9 vCPU-hours."]}}